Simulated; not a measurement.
{"formula": "Rb2Mg3F8", "space_group": "C2/m", "property": "refractive index and optical absorption", "method": {"name": "r²SCAN by independent particles, moved to HSE06's gap, without excitons, local fields, phonons or spin–orbit coupling", "program": "dft", "known_error": "In our tests on 54 crystals with direct gaps over 1.2 eV, it missed the refractive index measured below the gap by 3% on average, while Abbe numbers were about a quarter too high, and absorption near the edge was often only half the measured."}, "notes": ["The onsets rest on HSE06's gap, which is too narrow in such halides, and leave out excitons, which lower a real edge and so take back part of that error. In our tests on five, that gap lay from 1.5 eV under the measured edge of absorption to 0.3 above it.", "The remaining notes are on the crystal's structure and ground state.", "The gap of a halide in r²SCAN is typically 25 to 35% too narrow, by our tests."], "values": {"refractive_index_at_long_wavelengths": 1.37, "electronic_permittivity": 1.87, "refractive_index_at_589_nm": 1.37, "birefringence_at_long_wavelengths": 0.003, "birefringence_at_589_nm": 0.003, "abbe_number": 110, "onset_of_direct_absorption_at_1_per_μm_eV": 8.58, "onset_above_band_gap_eV": 0.24, "onset_of_direct_absorption_at_10_per_μm_eV": 9.55, "direct_absorption_at_589_nm_per_μm": 0, "efficiency_of_an_ideal_solar_cell_0.5_μm_thick_by_direct_absorption_percent": 0.0}, "structure": {"cell": {"a": 13.038, "b": 6.233, "c": 5.293, "beta": 108.43}, "sites": [["Rb", "4i", 0.2738, 0, 0.8274], ["Mg", "2a", 0, 0, 0], ["Mg", "4h", 0, 0.259, 0.5], ["F", "4i", 0.0831, 0, 0.3972], ["F", "4i", 0.4053, 0, 0.5266], ["F", "8j", 0.0834, 0.2167, 0.8777]], "relaxed_in": "r²SCAN", "starting_structure": "a calculated one from the Alexandria database"}, "ground_state": {"method": "r²SCAN", "program": "dft", "energy_above_hull_meV_per_atom": 64, "magnetic_order": "none"}, "notes_on_the_results": {"notes": ["Every transition is moved up by 1.34 eV, which makes the least direct gap 8.47 eV, as in HSE06. The band gap in HSE06 is 8.34 eV, and without phonons nothing is absorbed between the two.", "The transition across r²SCAN's least direct gap, at Γ, is forbidden or nearly so: its Kane energy 2|p|²/m is under 0.01 eV. The first transition at that point whose mean Kane energy is 1 eV or more lies 0.04 eV higher.", "Some polarisation reaches 1 per μm at 8.51 eV, and at 8.71 eV all of them do, a spread of 0.20 eV. The first polarisation lies along b and the last at 35° from c, 90° apart.", "Up to 15 eV, the mean ε₂, smoothed by 0.1 eV, has a peak of 1.2 at 14.0 eV."]}, "run_times": {"this_property": ["HSE06 single point with band energies (13 atoms, 30 k-points, bands at 6 k-points): 12 s on 16 vCPUs (Intel Xeon).", "r²SCAN single point with independent-particle optics (13 atoms, 84 k-points, 42-point k-mesh for the optics, 101 bands, k·p interpolation between the k-points): 52 s on 4 vCPUs (Intel Xeon).", "r²SCAN single point with independent-particle optics (13 atoms, 84 k-points, 1 k-point for the optics, 32 empty bands): 14 s on 4 vCPUs (Intel Xeon).", "Together these used 7.6 vCPU-minutes."]}}